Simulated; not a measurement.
{"formula": "SrO", "space_group": "P6_3/mmc", "property": "elastic stiffness", "method": {"name": "r²SCAN, from the stresses under strains of about 1% with the atoms relaxed, at 0 K", "program": "dft", "known_error": "In our tests of r²SCAN on semiconductors and insulators without moments, the bulk modulus was typically 6% from the measured one (167 crystals), and the shear modulus 4%, mostly too high (57)."}, "notes": ["The constants are the independent ones, in Voigt's notation, with x along a and y in the plane of a and b.", "The first three moduli are a polycrystal's, as Hill's means of Reuss's and Voigt's bounds, and they give the sound speeds and the Debye temperature. The hydrostatic bulk modulus is a single crystal's, in the limit of zero pressure. The minimum conductivity is Cahill's estimate of what vibrations alone would carry in the same solid fully disordered, at high temperature, and isn't the crystal's.", "An elastically stable crystal can still have unstable vibrations.", "The remaining notes are on the crystal's structure and ground state.", "The gap in r²SCAN is typically 20 to 30% too narrow, by our tests."], "values": {"bulk_modulus_GPa": 90.2, "shear_modulus_GPa": 48.9, "young_modulus_GPa": 124, "poisson_ratio": 0.27, "elastically_stable": true, "elastic_constants_GPa": {"C11": 156, "C12": 68.1, "C13": 32.3, "C33": 239, "C44": 38.1}, "density_g_per_cm3": 5.09, "hydrostatic_bulk_modulus_GPa": 89.8, "bulk_modulus_bounds_GPa": [89.8, 90.6], "shear_modulus_bounds_GPa": [45.9, 51.8], "universal_anisotropy_index": 0.65, "bulk_over_shear_modulus": 1.85, "young_moduli_along_x_y_z_GPa": [124, 124, 229], "linear_compressibilities_along_x_y_z_per_TPa": [4.02, 4.02, 3.1], "longitudinal_sound_speed_km_per_s": 5.53, "transverse_sound_speed_km_per_s": 3.1, "mean_sound_speed_km_per_s": 3.45, "debye_temperature_K": 400, "minimum_lattice_thermal_conductivity_W_per_m_K": 0.99}, "measured": ["Measured on SrO (rock salt, Fm-3m): Debye temperature 438.1 K (298 K, from elastic constants, Hill average of single-crystal elastic constants, ultrasonic pulse).", "Measured on SrO (rock salt, Fm-3m): Debye temperature 446 K (calorimetric, from very high temperature heat capacity).", "Measured on SrO (Fm-3m): Poisson's ratio 0.235 (isotropic average of measured elastic constants).", "Measured on SrO (phase not stated): Poisson's ratio 0.208 (160 K, Hill average of single-crystal elastic constants).", "Measured on SrO (cubic, Fm-3m): Young's modulus 143 GPa (293 K, polycrystal average from single-crystal data).", "Measured on SrO (Fm-3m): Young's modulus 142.3 GPa (300 K, Hill average of single-crystal elastic constants).", "Measured on SrO (Fm-3m): bulk modulus 88 GPa (ultrasonic pulse-echo).", "Measured on SrO (NaCl type, Fm-3m): bulk modulus 91 GPa (mean cation polyhedral modulus, equals crystal's by symmetry).", "Measured on SrO (Fm-3m): bulk modulus 89.28 GPa (298 K, isothermal).", "Measured on SrO (cubic, Fm-3m): density 5.1 g/cm³ (298 K).", "Measured on SrO (rock salt, Fm-3m): density 5.009 g/cm³ (polycrystal).", "Measured on SrO (cubic, Fm-3m): density 4.99 g/cm³ (single crystal, 300 K).", "Measured on SrO (Fm-3m): longitudinal speed of sound 5.674 km/s (300 K, Hill average of single-crystal elastic constants).", "Measured on SrO (Fm-3m): longitudinal speed of sound 5.761 km/s (240 K, Hill average of single-crystal elastic constants).", "Measured on SrO (Fm-3m): shear modulus 58.7 GPa.", "Measured on SrO (Fm-3m): shear modulus 58.1 GPa (298 K).", "Measured on SrO (Fm-3m): transverse speed of sound 3.49 km/s (240 K, Hill average of single-crystal elastic constants).", "Measured on SrO (Fm-3m): transverse speed of sound 3.43 km/s (300 K, Hill average of single-crystal elastic constants).", "Measured on SrO (rock salt, Fm-3m): transverse speed of sound 3.43 km/s (polycrystal)."], "structure": {"cell": {"a": 3.547, "c": 6.209}, "sites": [["Sr", "2c", "1/3", "2/3", 0.25], ["O", "2a", 0, 0, 0]], "relaxed_in": "r²SCAN", "starting_structure": "a calculated one from the Open Quantum Materials Database"}, "ground_state": {"method": "r²SCAN", "program": "dft", "energy_above_hull_meV_per_atom": 91, "magnetic_order": "none"}, "notes_on_the_results": {"notes": ["The remaining notes are on the crystal's structure and ground state.", "The crystal lies 91 meV per atom above another structure of this formula, a measured one (COD 7200689) in space group Fm-3m."]}, "run_times": {"this_property": ["r²SCAN relaxation in a fixed cell for the elastic constants, 4 runs (4 atoms, 320 k-points): from 6 s (1 step) to 9 s (2 steps) on 4 vCPUs (AMD EPYC), summing to 31 s."]}}